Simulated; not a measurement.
{"formula": "Ca3C3Se", "space_group": "Cmmm", "property": "orbital make-up of the electronic states", "method": {"name": "r²SCAN, with Löwdin's projections of the states", "program": "our DFT code", "known_error": "In our tests on 61 crystals, our DFT code and VASP agreed within 0.05 eV on a centre and 1 point on a share nine times in ten, but another choice of orbitals often changes a share by 10 to 60% of itself, and typically moves a centre by 0.1 eV, or by 0.3 for an early metal's d and 0.7 for a metal's p."}, "notes": ["Our DFT code projects the states on free atoms' orbitals, made orthogonal by Löwdin's method, and our own script averages over energy, so counts and shares are approximate.", "A shell's centre is the mean energy of the middle 80% of its filled states, over all its element's atoms, and its marks are the means around their 10% and 90% points. Its count includes its share of the bonds, so a formally empty shell has one too.", "Energies are from the valence-band top, and states are counted down to −17 eV. A shell may have gaps between its marks, so its centre is a mean and needn't be a level. Weight in a distant band can pull a mark far out, and the centre too.", "The shares of the highest filled and the lowest empty state are means over any states that are degenerate with them. Those within 0.3 eV can differ, since a flatter band nearby can outweigh that state.", "The rest of the states lies in shells that aren't named, such as most elements' outer s, or in no orbital, as between the atoms. Most metals' empty p shells aren't projected on, so their neighbours' counts and shares take in part of that weight.", "The empty d shell of Ca is projected on for the shares, and not for the counts.", "The d shell of Ca is wide enough to take in part of the neighbours' states, so its weight in the filled states can be too high.", "These states are calculated without spin–orbit coupling, which would split Se 4p."], "caution": "The crystal's structure or ground state is in some doubt; see the notes after the results.", "values": {"filled_shells": {"C 2p": {"electrons_per_atom": 3.6, "centre_eV": null, "lower_mark_eV": null, "upper_mark_eV": -0.6}, "Se 4p": {"electrons_per_atom": 5.4, "centre_eV": -2.99, "lower_mark_eV": -3.9, "upper_mark_eV": -2.5}}, "shares_within_0.3_eV_of_the_valence_band_top_percent": {"C 2p": 82, "Ca 3d": 14, "Se 4p": 1, "the rest": 3}, "shares_within_0.3_eV_of_the_conduction_band_bottom_percent": {"Ca 3d": 58, "C 2p": 17, "Se 4p": 1, "the rest": 24}, "shares_of_the_highest_filled_state_percent": {"C 2p": 88, "Ca 3d": 10, "the rest": 2}, "shares_of_the_lowest_empty_state_percent": {"Ca 3d": 59, "C 2p": 15, "the rest": 26}}, "structure": {"cell": {"a": 5.548, "b": 10.838, "c": 4.898}, "sites": [["Ca", "2a", 0, 0, 0], ["Ca", "4j", 0, 0.343, 0.5], ["C", "2d", 0, 0, 0.5], ["C", "4j", 0, 0.1222, 0.5], ["Se", "2b", 0.5, 0, 0]], "relaxed_in": "r²SCAN", "starting_structure": "a calculated one from the Open Quantum Materials Database"}, "ground_state": {"method": "r²SCAN", "program": "our DFT code", "energy_above_hull_meV_per_atom": 132, "magnetic_order": "none"}, "notes_on_the_results": {"notes": ["Part of C 2p lies far down, among the s bands, which pull its lower mark down to −10.3 eV, and can pull its centre too, which comes out at −3.67 eV, so neither is given as a value.", "The remaining notes are on the crystal's structure and ground state.", "Another structure of this formula, one from OQMD in space group P-6m2, lies 38 meV per atom below the crystal.", "At its size, the gap in r²SCAN is typically 20 to 40% too narrow, by our tests, and can be under half the real one."]}, "run_times": {"this_property": ["Our DFT code, r²SCAN single point with density of states, 2 runs (7 atoms, 6×6×6 k-mesh, 1,452-point k-mesh for the density of states): 12 to 21 s each on 16 vCPUs (Intel Xeon).", "Of these, the runs added for the analysis of the shells (methods run: r²SCAN) used 3.2 vCPU-minutes.", "Of these, the runs added for the analysis of the band edges (methods run: r²SCAN) used 5.6 vCPU-minutes.", "A calculation may also rest on runs that weren't added for it."]}}